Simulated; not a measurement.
{"formula": "CaBi3", "space_group": "Cmcm", "property": "Bader charges", "method": {"name": "r²SCAN+rVV10, with Bader's analysis of the density", "program": "our DFT code", "known_error": "In our tests on over 100 crystals, our DFT code's and VASP's mean charges of an element differed by 0.01 e in the median, and by about 0.3 e at most, in perchlorates, where our DFT code's match a calculation with all the electrons."}, "notes": ["Sites are numbered by element in the order of the structure's list, and are given only where an element's atoms differ by 0.05 e or more.", "A Bader charge is not an oxidation state: in a salt it's usually smaller, and in an alloy it also counts how the atoms share the space.", "Our own script averages the atoms' charges, and gives any maximum of the density on a bond between two like atoms of a non-metal or metalloid to those atoms.", "Electrons between the atoms, as in an electride, count as an atom's unless the density has a maximum there.", "The values leave out spin–orbit coupling."], "structure": {"cell": {"a": 4.772, "b": 23.396, "c": 4.501}, "sites": [["Ca", "4c", 0, 0.0707, 0.25], ["Bi", "4c", 0, 0.4492, 0.25], ["Bi", "4c", 0, 0.6818, 0.25], ["Bi", "4c", 0, 0.8164, 0.25]], "relaxed_in": "r²SCAN+rVV10", "starting_structure": "a calculated one from the Alexandria database"}, "values": {"mean_charges_e": {"Ca": 1.36, "Bi": -0.45}, "charges_of_unlike_sites_e": {"Bi1": -0.94, "Bi2": -0.18, "Bi3": -0.24}, "mean_basin_volumes_Å3": {"Ca": 15.5, "Bi": 36.7}}, "ground_state": {"method": "r²SCAN+rVV10", "program": "our DFT code", "energy_above_hull_meV_per_atom": 50, "magnetic_order": "none"}, "run_times": {"this_property": ["Our DFT code, r²SCAN+rVV10 single point with Bader charges (8 atoms, 432 k-points): 13 s on 16 vCPUs (AMD EPYC)."]}}